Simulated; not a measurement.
{"formula": "RbKGeS3", "space_group": "C2/m", "property": "orbital make-up of the electronic states", "method": {"name": "r²SCAN+rVV10, with Löwdin's projections of the states", "program": "our DFT code", "known_error": "In our tests on 61 crystals, our DFT code and VASP agreed within 0.05 eV on a centre and 1 point on a share nine times in ten, but another choice of orbitals often changes a share by 10 to 60% of itself, and typically moves a centre by 0.1 eV, or by 0.3 for an early metal's d and 0.7 for a metal's p."}, "notes": ["Our DFT code projects the states on free atoms' orbitals, made orthogonal by Löwdin's method, and our own script averages over energy, so counts and shares are approximate.", "A shell's centre is the mean energy of the middle 80% of its filled states, over all its element's atoms, and its marks are the means around their 10% and 90% points. Its count includes its share of the bonds, so a formally empty shell has one too.", "Energies are from the valence-band top, and states are counted down to −17 eV. A shell may have gaps between its marks, so its centre is a mean and needn't be a level. Weight in a distant band can pull a mark far out, and the centre too.", "The shares of the highest filled and the lowest empty state are means over any states that are degenerate with them. Those within 0.3 eV can differ, since a flatter band nearby can outweigh that state.", "The rest of the states lies in shells that aren't named, such as most elements' outer s, or in no orbital, as between the atoms. Most metals' empty p shells aren't projected on, so their neighbours' counts and shares take in part of that weight.", "These states are calculated without spin–orbit coupling, which would split Rb 4p.", "The remaining notes are on the crystal's structure and ground state.", "The gap in r²SCAN+rVV10 is typically 20 to 30% too narrow, by our tests."], "values": {"filled_shells": {"Rb 4p": {"electrons_per_atom": 6.0, "centre_eV": -9.82, "lower_mark_eV": -9.9, "upper_mark_eV": -9.7}, "K 3p": {"electrons_per_atom": 6.0, "centre_eV": -12.64, "lower_mark_eV": -12.8, "upper_mark_eV": -12.3}, "Ge 4s": {"electrons_per_atom": 1.2, "centre_eV": -9.53, "lower_mark_eV": -14.1, "upper_mark_eV": -6.1}, "Ge 4p": {"electrons_per_atom": 2.2, "centre_eV": null, "lower_mark_eV": null, "upper_mark_eV": -2.3}, "S 3p": {"electrons_per_atom": 4.9, "centre_eV": -1.42, "lower_mark_eV": -4.5, "upper_mark_eV": -0.2}}, "shares_within_0.3_eV_of_the_valence_band_top_percent": {"S 3p": 98, "the rest": 2}, "shares_within_0.3_eV_of_the_conduction_band_bottom_percent": {"S 3p": 41, "Ge 4s": 29, "Ge 4p": 11, "the rest": 19}, "shares_of_the_highest_filled_state_percent": {"S 3p": 99, "the rest": 1}, "shares_of_the_lowest_empty_state_percent": {"S 3p": 36, "Ge 4s": 28, "Ge 4p": 12, "the rest": 23}}, "structure": {"cell": {"a": 13.224, "b": 6.764, "c": 9.521, "beta": 126.28}, "sites": [["Rb", "4i", 0.1937, 0, 0.8167], ["K", "4i", 0.4177, 0, 0.636], ["Ge", "4i", 0.124, 0, 0.1902], ["S", "4g", 0, 0.2485, 0], ["S", "4i", 0.1192, 0, 0.4124], ["S", "4i", 0.3047, 0, 0.2363]], "relaxed_in": "r²SCAN+rVV10", "starting_structure": "a calculated one, made by putting other elements into a structure from the Materials Project or the Crystallography Open Database and relaxing it with the learned potential PET-OMat"}, "ground_state": {"method": "r²SCAN+rVV10", "program": "our DFT code", "energy_above_hull_meV_per_atom": 0, "magnetic_order": "none"}, "notes_on_the_results": {"notes": ["Part of Ge 4p lies far down, among the s bands, which pull its lower mark down to −12.1 eV, and can pull its centre too, which comes out at −5.76 eV, so neither is given as a value.", "The highest energy at which Rb 4p holds most of the states is −9.66 eV, and the next band begins 2.65 eV above that. The highest energy at which K 3p holds most of the states is −12.56 eV, and the next band begins 0.15 eV above that."]}, "run_times": {"this_property": ["Our DFT code, r²SCAN+rVV10 single point with density of states (12 atoms, 5×5×5 k-mesh, 10×10×10 k-mesh for the density of states): 75 s on 16 vCPUs (Intel Xeon)."]}}